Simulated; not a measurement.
{"formula": "RbPuCl6", "space_group": "P-31c", "property": "Bader charges", "method": {"name": "r²SCAN+U (U = 1 eV on Pu), with Bader's analysis of the density", "program": "our DFT code", "known_error": "In our tests on over 100 crystals, our DFT code's and VASP's mean charges of an element differed by 0.01 e in the median, and by about 0.3 e at most, in perchlorates, where our DFT code's match a calculation with all the electrons."}, "notes": ["A Bader charge is not an oxidation state: in a salt it's usually smaller, and in an alloy it also counts how the atoms share the space.", "Our own script averages the atoms' charges, and gives any maximum of the density on a bond between two like atoms of a non-metal or metalloid to those atoms.", "The values leave out spin–orbit coupling.", "The remaining notes are on the crystal's structure and ground state.", "r²SCAN+U can choose the wrong magnetic order, or give one to a crystal that really has none."], "caution": "The crystal's structure or ground state is in some doubt; see the notes after the results.", "values": {"mean_charges_e": {"Rb": 0.91, "Pu": 2.31, "Cl": -0.54}, "mean_basin_volumes_Å3": {"Rb": 30.9, "Pu": 16.7, "Cl": 35.4}}, "structure": {"cell": {"a": 6.961, "c": 12.951}, "sites": [["Rb", "2c", "1/3", "2/3", 0.25], ["Pu", "2b", 0, 0, 0], ["Cl", "12i", 0.0732, 0.3258, 0.6119]], "relaxed_in": "r²SCAN+U (U = 1 eV on Pu)", "starting_structure": "a calculated one from the Alexandria database"}, "ground_state": {"method": "r²SCAN+U", "program": "our DFT code", "energy_above_hull_meV_per_atom": 60, "magnetic_order": "antiferromagnetic"}, "notes_on_the_results": {"notes": ["The basins leave out 4% of the cell, where the density is under 0.001 electrons per bohr³.", "The remaining notes are on the crystal's structure and ground state.", "The ground state's moments on plutonium are the spins alone, without the orbital moments that spin–orbit coupling brings. The real moments on plutonium, and their order, may be quite different, or they may vanish."]}, "run_times": {"this_property": ["Our DFT code, r²SCAN+U single point with Bader charges (32 atoms, 48 k-points, spin-polarised): 2.0 min on 16 vCPUs (Intel Xeon)."]}}